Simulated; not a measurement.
{"step": "CH3CH2CH3* → CH3CH2CH2* + H*", "face": "Ni₂Al₃(10-11)", "about": "Part of a network of reactions for the thermal atomic layer deposition of Ni2Al3 on itself. The slab was cut from the crystal at rev-vdW-DF2's lattice (a = 4.023, c = 4.895 Å), and is 8.5 Å thick, with its lowest 56% of atoms held and Al outermost. In rev-vdW-DF2 it had the lowest surface energy of 27 endings of 9 low-index faces that aren't polar, each in its smallest cell, at chemical potentials midway between those of the film's equilibria with its two neighbouring solids. In rev-vdW-DF2's tests of this slab with Cl, CO and an adatom, a finer k-mesh than the energies' moved an energy of adsorption by up to 0.01 eV (0.9%), a wider cell (where the site was the same) by 0.01 eV (0.9%), and more held layers by 0.04 eV (2.9%), where the percentages are of those energies' mean size.", "method": "Plane-wave PAW DFT in our DFT code. rev-vdW-DF2 made the structures and vibrations, from starts that learned potentials proposed, and r²SCAN+rVV10, optB88-vdW and RPBE are single points on those structures. optB88-vdW is close kin to rev-vdW-DF2, so their agreement shows little, and RPBE has no dispersion, so it binds large fragments too weakly. A star marks what is adsorbed. Each fragment is alone in its cell on a clean face, where a film that grows is crowded and rough. Energies are electronic, with no zero-point energy unless they say so. The slab is Al60Ni30, with its lowest 50 atoms held, in a cell of 1.21 nm² by 27.5 Å, with a dipole correction. Its k-mesh is 2×2 shifted for structures and 3×3 for energies, which are extrapolated from a Gaussian smearing of 0.2 eV. Each energy had a search for lower electronic states. rev-vdW-DF2's also tested for a magnet, and the other methods have spin only where it found one. Wavenumbers are with the slab held still, so by the reduced mass the stretch of a bond to one of its atoms is too low, by up to about half where that atom is much the lighter. Reactants and products are each at their lowest found, and apart, from runs that aren't among those timed here. Free molecules and solids were relaxed in rev-vdW-DF2 too, in cells and meshes of their own, and each method has one cutoff for them and the slab. Atoms count as bonded within 1.22 times the sum of their covalent radii plus 0.1 Å, and hollows of different stacking aren't told apart.", "search": "The learned potential PET-MAD began 18 scans and 40 guesses with the bonds half made, and refined the lowest, which it also tried at 24 other places. Another learned potential climbed from 32 copies of the lowest tops. DFT tried 4 of the lowest paths, and a lower one may exist. Moves between sites and conformers are taken to be faster than the step. One calculator jumped between all these structures, which is the likely cause of any warning on its trajectory's energy.", "known_errors": ["Against 15 barriers of small molecules on Ru, Rh, Ir and NiAl, derived from measurements (three are those of functionals that match molecular beams, one of them RPBE), the mean absolute error was 0.41 eV (46% of the mean size) in rev-vdW-DF2, 0.50 (55%) in r²SCAN+rVV10, 0.35 (39%) in optB88-vdW and 0.16 (18%) in RPBE. On average rev-vdW-DF2 put the 7 from the gas 0.56 eV (77%) too low, the 5 splittings on the surface 0.29 eV (31%) too low and the 3 recombinations 0.28 eV (22%) too high. In rev-vdW-DF2, 29 differences between them of over 0.2 eV (0.87 on average) were 58% off, and 86% had the right sign. So rev-vdW-DF2 missed our pass mark (0.2 eV and 25%, with differences under 50% off and 85% right in sign). RPBE met it. Trends between faces are barely tested. No measured case had a halogen, a precursor or a large ligand, or was on Mo or a silicide.", "A random 162 steps were searched again on PET-MAD alone, about three times as hard and from another seed. In rev-vdW-DF2 its top was over 0.1 eV lower (about 14% of a typical barrier) in 24, and that much higher in 11. Only 10 of the lower ones were converged saddles that lead to the products, and those were at most 0.5 eV lower.", "As a test of the program alone, VASP made r²SCAN+rVV10 single points on the same structures for 1099 steps of smaller fragments without spin. Its barriers differed from our DFT code's by a mean 0.004 eV (0.6% of their mean size), and by at most 0.03."], "outcome": "The top is a saddle that was converged on DFT's forces, with a negative curvature along its mode. DFT relaxations from its two sides gave the structures before and after it. Those could stop at 0.05 eV/Å, so either may be a shelf and no true minimum.", "top_above_the_reactants_eV": {"rev-vdW-DF2": 1.09, "r²SCAN+rVV10": 1.15, "optB88-vdW": 1.14, "RPBE": 1.2, "range": "0.11 eV, 10% of their mean size (0.06 eV without RPBE)"}, "top_above_the_free_molecule_eV": {"rev-vdW-DF2": 0.79, "r²SCAN+rVV10": 0.85, "optB88-vdW": 0.78, "RPBE": 1.32, "range": "0.54 eV, 58% of their mean size (0.07 eV without RPBE)", "signs": "agree"}, "reaction_energy_eV": {"rev-vdW-DF2": -0.43, "r²SCAN+rVV10": -0.49, "optB88-vdW": -0.48, "RPBE": -0.28, "range": "0.21 eV, 50% of their mean size (0.06 eV without RPBE)", "signs": "agree"}, "rates": {"about": "By transition-state theory, at kT/h over the highest in free energy of the top and the two sides, with no tunnelling, diffusion or count of equivalent paths. Where two fragments meet, a constant is per site, and is to be multiplied by both coverages. The adsorbate's atoms vibrate harmonically on a rigid slab, with imaginary modes and those under 50 cm⁻¹ raised to that, which understates the entropy of what is loosely bound.", "°C": [200, 300, 400], "forward": {"rev-vdW-DF2_zero_point_change_to_the_top_eV": -0.17, "rev-vdW-DF2_prefactor_over_the_top_at_300_°C_per_s": "3.3e+11", "log10_rate_constant_per_s": {"rev-vdW-DF2": [1.6, 3.4, 4.6], "r²SCAN+rVV10": [1.0, 2.9, 4.2], "optB88-vdW": [1.1, 2.9, 4.2], "RPBE": [0.5, 2.5, 3.8], "range": [1.1, 0.9, 0.8], "range_without_RPBE": [0.6, 0.5, 0.4]}}, "backward": {"rev-vdW-DF2_zero_point_change_to_the_top_eV": -0.02, "rev-vdW-DF2_prefactor_over_the_top_at_300_°C_per_s": "7.4e+12", "log10_rate_constant_per_s": {"rev-vdW-DF2": [-3.1, -0.3, 1.7], "r²SCAN+rVV10": [-4.4, -1.4, 0.8], "optB88-vdW": [-4.2, -1.2, 0.9], "RPBE": [-2.6, 0.1, 2.0], "range": [1.8, 1.5, 1.2], "range_without_RPBE": [1.3, 1.1, 0.9]}}, "from_the_gas": {"about": "Of an ideal gas that is trapped at every collision, and then either leaves or takes this step, on 15 sites a nm².", "collisions_per_site_and_s_at_10_Pa": [12000.0, 11000.0, 10000.0], "log10_chance_per_collision": {"rev-vdW-DF2": [-10.3, -8.9, -8.0], "r²SCAN+rVV10": [-10.9, -9.4, -8.4], "optB88-vdW": [-10.2, -8.8, -7.9], "RPBE": [-16.0, -13.6, -11.9], "range": [5.8, 4.8, 4.0], "range_without_RPBE": [0.7, 0.6, 0.5]}}}, "in_rev-vdW-DF2": {"apart": {"CH3CH2CH3*": "no bond to the slab", "CH3CH2CH2*": "C to 1 Al", "H*": "H to 1 Al"}, "along_the_path": {"before": {"eV_against_the_top_on_the_structures_mesh": -1.14, "parting_C1–H3_Å": 1.1, "bonded": "no bond to the slab"}, "top": {"eV_against_the_top_on_the_structures_mesh": 0.0, "parting_C1–H3_Å": 1.49, "bonded": "C to 1 Al; H to 2 Al"}, "after": {"eV_against_the_top_on_the_structures_mesh": -1.36, "parting_C1–H3_Å": 3.04, "bonded": "C to 1 Al; H to 1 Al"}}, "at_the_top": {"bonds_to_the_slab_Å": {"C1–Al(s)": [2.22], "H3–Al(s)": [1.92, 1.95]}, "own_bonds_Å": {"C1–C5": 1.52, "C5–C8": 1.53}, "bader_charge_e": -0.75, "bader_charges_e": {"C1": -0.44, "C5": 0.06, "C8": 0.03}, "work_function_eV": {"clean": 3.87, "with_it": 3.78}, "largest_move_of_a_slab_atom_Å": 0.4, "wavenumbers_cm-1": "1268i 26 57 65 150 201 210 254 457 600 732 809 879 951 1022 1051 1096 1176 1218 1270 1312 1360 1390 1424 1446 1451 2776 2893 2925 2935 2950 3000 3004", "structure_Å": "C1 0.00 0.00 2.41; H2 0.37 -1.05 2.35; H3 -0.31 1.14 1.51; H4 0.83 0.58 2.85; C5 -1.26 0.04 3.27; H6 -1.68 1.06 3.24; H7 -2.02 -0.62 2.82; C8 -1.00 -0.37 4.72; H9 -0.62 -1.40 4.77; H10 -0.26 0.29 5.19; H11 -1.93 -0.33 5.31; Al(s) -0.09 -0.26 0.21; Al(s) -0.74 2.51 0.19"}}, "notes": ["In RPBE the reactant lies above the free molecule at this structure, so that method's rates here mean little.", "No barrier was sought between the gas and its adsorbed state."], "run_times": ["a search for a fragment's poses with the learned potential PET-MAD (101 atoms): 549 s on 16 vCPUs (AMD EPYC).", "a search for a step's saddles with the learned potential PET-MAD (101 atoms): 2,369 s on 16 vCPUs (Intel Xeon).", "rev-vdW-DF2 search for a saddle and its ends in our DFT code, with the learned potential PET-MAD choosing the steps, 2 runs (101 atoms): 633 to 808 s each on 16 vCPUs (AMD EPYC).", "rev-vdW-DF2 relaxation of a slab in our DFT code (90 atoms): 31 s on 16 vCPUs (AMD EPYC).", "rev-vdW-DF2 single point on a slab in our DFT code, with a search for lower electronic states, 3 runs (90 to 101 atoms): 22 to 587 s each on 16 vCPUs (AMD EPYC, Intel Xeon).", "r²SCAN+rVV10 single point on a slab in our DFT code, with a search for lower electronic states, 2 runs (90 to 101 atoms): 209 to 413 s each on 16 vCPUs (Intel Xeon).", "optB88-vdW single point on a slab in our DFT code, with a search for lower electronic states, 2 runs (90 to 101 atoms): 109 to 123 s each on 16 vCPUs (AMD EPYC, Intel Xeon).", "RPBE single point on a slab in our DFT code, with a search for lower electronic states, 2 runs (90 to 101 atoms): 43 to 205 s each on 16 vCPUs (AMD EPYC, Intel Xeon).", "searches for saddles and their ends with a learned potential, and not DFT (101 atoms): 28 s on one shared H100.", "rev-vdW-DF2 force constants of an adsorbate by finite differences in our DFT code, 2 runs (101 atoms): 559 to 606 s each on 16 vCPUs (AMD EPYC)."]}